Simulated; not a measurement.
{"formula": "SrGa2O4", "space_group": "P2_1/c", "property": "point defect", "of": {"defect": "N on O's site", "site": ["O", "4e", 0.1524, 0.2439, 0.076]}, "method": {"name": "HSE06 supercell at one k-point, with the atoms held where r²SCAN left them after a search in PBEsol, and corrected for its size", "program": "VASP 6.6.1, with our DFT code for the band gap and the permittivities, and pydefect 0.10.1 for the correction", "known_error": "Only two deep acceptors' levels were checked, which were 0.06 and 0.13 eV deeper than measured."}, "notes": ["Each charge's spin was chosen at a k-point that splits degenerate levels, and in PBEsol unless another came close there, so a higher one may be the true one. Only the nearest neighbours are listed, so longer bonds may be left out.", "The remaining notes are on the crystal's structure and ground state.", "The gap in r²SCAN is typically 20 to 30% too narrow, by our tests."], "caution": "Some of these results are doubtful; see the notes after them.", "structure": {"cell": {"a": 8.387, "b": 8.99, "c": 10.687, "beta": 93.98}, "sites": [["Sr", "4e", 0.0041, 0.2119, 0.3692], ["Sr", "4e", 0.4639, 0.7374, 0.151], ["Ga", "4e", 0.1777, 0.0559, 0.1402], ["Ga", "4e", 0.2201, 0.5645, 0.3697], ["Ga", "4e", 0.2945, 0.1078, 0.6206], ["Ga", "4e", 0.3043, 0.5948, 0.8901], ["O", "4e", 0.0212, 0.0114, 0.8203], ["O", "4e", 0.1524, 0.2439, 0.076], ["O", "4e", 0.2173, 0.5647, 0.0419], ["O", "4e", 0.2261, 0.7495, 0.2926], ["O", "4e", 0.2594, 0.5859, 0.5395], ["O", "4e", 0.2829, 0.0792, 0.2983], ["O", "4e", 0.3516, 0.0585, 0.7859], ["O", "4e", 0.4903, 0.161, 0.5669]], "relaxed_in": "r²SCAN", "starting_structure": "a calculated one from the Materials Project"}, "values": {"host_band_gap_eV": 4.93, "stable_charges": null, "transition_levels": [{"charges": "+3/+2", "above_valence_band_eV": 0.38, "below_conduction_band_eV": 4.55}, {"charges": "+2/0", "above_valence_band_eV": null, "below_conduction_band_eV": null}, {"charges": "0/-1", "above_valence_band_eV": 3.04, "below_conduction_band_eV": 1.9}]}, "ground_state": {"method": "r²SCAN", "program": "our DFT code", "energy_above_hull_meV_per_atom": 0, "magnetic_order": "none"}, "notes_on_the_results": {"notes": ["Charges from +3 to −1 were calculated, in a supercell of 112 atoms whose images lie 12.3 Å apart. There, at one mean-value k-point, away from Γ, VASP relaxed 19 defect structures with PBEsol, and then, with r²SCAN, the best at each charge that the defect held. A relaxation stops, often at its first step in the second functional, once it is predicted to gain under 4 meV more in the first or 8 meV in the second, and that gain is counted. One that runs out of steps may have up to 50 meV left. The size correction (after Kumagai and Oba) uses a static permittivity of 8.4 to 11.0 by axis. Of three sites it is on the one that is lowest at a charge of −1, by 0.05 and 0.13 eV in PBEsol. Its other charges were started only there, and on another site its levels may differ. Of the eight sites that O has, only three were calculated.", "VASP then ran HSE06 on five of the defect's structures and on the perfect cell, with the atoms held. Those are the states that were stable in r²SCAN or might become so, and the hybrid hasn't tested any other charge. The valence-band top is the perfect cell's highest level, moved by r²SCAN's step from its k-point to the true top, and the gap of 4.9 eV is HSE06's by our DFT code.", "The study in r²SCAN has these doubts. The closed shell at a charge of +1 came out unstable beside a stable open one, from whose structure it wasn't started. So a lower form or spin of it may have been missed, and its energy and levels aren't settled. The hybrid ran only on its structures, so a level beside a charge of +1 isn't settled here either.", "As the Fermi level rises through the gap, the defect's charge seems to go from +3 to +2, then 0, then −1. (+3/+2) lies 0.38 eV above the valence-band top and 4.55 eV below the conduction-band bottom. (+2/0) isn't settled, and came out 1.48 eV above the valence-band top and 3.45 eV below the conduction-band bottom. It takes more than one electron at once (negative U), and there the charge +1 lies 0.56 eV higher. (0/−1) lies 3.04 eV above the valence-band top and 1.90 eV below the conduction-band bottom.", "Counting from the valence-band top, the study from r²SCAN's energies, in the same gap, has (+3/+2) at 0.35 eV; (+2/0) at 1.35 eV; (0/−1) at 2.99 eV. Not all of that study's levels are settled.", "At a charge of −1, it has 2 Ga at 1.82 Å and 1 Sr at 2.46 Å, where O had 2 Ga at 1.83 Å and 1 Sr at 2.49 Å. At a charge of 0, with one unpaired electron and 88% of the atoms' spin on one N, it has 2 Ga at 1.88 Å and 1 Sr at 2.55 Å, where O had 2 Ga at 1.83 Å and 1 Sr at 2.49 Å. At a charge of +2, with one unpaired electron and 93% of the atoms' spin on one N and one O, it has 1 O at 1.36 Å and 2 Ga at 1.94 to 2.02 Å, where O had 2 Ga at 1.83 Å and 1 Sr at 2.49 Å (of which 1 Sr is now 3.87 Å away), and lies 1.3 Å off the site, and one O atom has moved 1.0 Å towards the defect's site. At a charge of +3, with two unpaired electrons and 89% of the atoms' spin on one N and one O, it has 1 O at 1.27 Å, where O had 2 Ga at 1.83 Å and 1 Sr at 2.49 Å (of which 1 Sr is now 3.91 Å away and 2 Ga are now 2.21 to 2.24 Å away), and lies 1.4 Å off the site, and 2 Ga atoms have moved 0.8 to 1.1 Å away from the defect's site.", "At a charge of +3, HSE06 leaves a force of 0.7 eV/Å, net of any in the perfect cell, on an atom, so that state might gain up to some tenths of an eV by relaxing.", "In the study in r²SCAN, the last hole at a charge of +3 is bound hardly more deeply, if at all, than one that traps itself in the perfect crystal, which gains 1.20 eV with its self-interaction avoided. So it may belong or pass to the host, and that charge may not be stable. HSE06 often makes so wide a gap too narrow, by a few tenths of an eV or, in the widest, by over 2 eV, so levels may lie further from one edge or both than is given, and one just inside the true gap may be missed."]}, "run_times": {"this_property": ["Our DFT code, r²SCAN single point (56 atoms, 12 k-points): 14 s on 16 vCPUs (AMD EPYC).", "Our DFT code, HSE06 single point (56 atoms, 8 k-points): 3.0 min on 32 vCPUs (AMD EPYC).", "Our DFT code, r²SCAN single point with band energies (56 atoms, 30 k-points, bands at 4 k-points): 21 s on 16 vCPUs (AMD EPYC).", "Our DFT code, r²SCAN DFPT Γ-point phonons, permittivity and Born charges with their ground state (56 atoms, 12 k-points, further k-points of its own for the field's response): 7.0 min on 16 vCPUs (AMD EPYC).", "pydefect, finite-size charge corrections, 25 runs: 2 to 3 s each on 4 vCPUs, summing to 63 s.", "Its runs, timed or not, include those on the perfect crystal, and the semilocal search for the defect's structures."]}}